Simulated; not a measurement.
{"formula": "YScPtZn", "space_group": "F-43m", "property": "relaxed structure and formation energy", "method": {"name": "r²SCAN", "program": "dft", "known_error": "On alloys and other crystals with few anions or none in our tests, it missed measured formation enthalpies by 0.05 eV per atom and volumes by 1.5% on average. Its competing phases and elements may have used any of our builds. Put on one zero, their energies agreed within 0.13 meV per atom in nine of ten, but about one magnetic run in fifty ended in another state."}, "notes": ["A learned potential took the relaxation's first steps, and DFT finished it. No distortion of lower symmetry was looked for, except any that an order of spins or orbitals brings, so the crystal may be unstable against one.", "The values with spin–orbit coupling rest on a further run, with no atom moved. All the others leave it out.", "The hull is built from a list of measured and predicted phases of these elements, in the same method. Most of those were relaxed by a learned potential and then loosely by DFT, which in a few left the potential's cell as it was.", "In our tests the cohesive energies of 22 transition metals missed by 0.4 eV per atom on average, and a compound carries its elements' errors in proportion.", "The states at the Fermi level are averaged over about 0.1 eV.", "Our list of phases has no other structure of this formula, so none was compared."], "structure": {"cell": {"a": 6.825}, "sites": [["Y", "4a", 0, 0, 0], ["Sc", "4b", 0.5, 0.5, 0.5], ["Pt", "4c", 0.25, 0.25, 0.25], ["Zn", "4d", 0.75, 0.75, 0.75]], "relaxed_in": "r²SCAN", "before_relaxation": {"source": "a calculated one from the Alexandria database", "space_group": "F-43m", "cell": {"a": 6.866}, "sites": [["Y", "4a", 0, 0, 0], ["Sc", "4b", 0.5, 0.5, 0.5], ["Pt", "4c", 0.25, 0.25, 0.25], ["Zn", "4d", 0.75, 0.75, 0.75]]}}, "values": {"formation_energy_eV_per_atom": -0.835, "energy_above_hull_meV_per_atom": 72, "cohesive_energy_eV_per_atom": 4.66, "band_gap_eV": 0.0, "states_at_fermi_level_per_eV_per_atom": 0.49, "unenhanced_sommerfeld_coefficient_mJ_per_K2_per_mol_of_atoms": 1.16, "density_g_per_cm3": 8.24, "volume_Å3_per_atom": 19.87, "magnetic_order": "none", "formation_energy_with_spin_orbit_eV_per_atom": -0.828, "band_gap_with_spin_orbit_eV": 0.0, "states_at_fermi_level_with_spin_orbit_per_eV_per_atom": 0.47, "dimensions_of_bonding": 3, "is_polar": false, "nearest_neighbours_Å": {"Sc–Pt": 2.96, "Y–Pt": 2.96, "Y–Zn": 2.96}, "neighbours": {"Y": "4 Pt at 2.96 Å, 4 Zn at 2.96 Å and 6 Sc at 3.41 Å", "Sc": "4 Pt at 2.96 Å, 4 Zn at 2.96 Å and 6 Y at 3.41 Å", "Pt": "4 Y at 2.96 Å, 4 Sc at 2.96 Å and 6 Zn at 3.41 Å", "Zn": "4 Y at 2.96 Å, 4 Sc at 2.96 Å and 6 Pt at 3.41 Å"}, "lowest_mixture_of_other_formulas": [{"formula": "YZn2", "space_group": "Imma", "share_of_atoms": 0.375, "formation_energy_eV_per_atom": -0.453, "structure_is_by_analogy": true}, {"formula": "Y2Sc3Pt4", "space_group": "P2_1/c", "share_of_atoms": 0.375, "formation_energy_eV_per_atom": -1.263, "structure_is_from": "Alexandria"}, {"formula": "YScPt", "space_group": "Pnma", "share_of_atoms": 0.125, "formation_energy_eV_per_atom": -1.057, "structure_is_from": "our own calculations"}, {"formula": "Sc2Pt", "space_group": "Pnma", "share_of_atoms": 0.125, "formation_energy_eV_per_atom": -1.047, "structure_is_from": "the Materials Project"}], "energy_above_that_mixture_meV_per_atom": 72}, "notes_on_the_results": {"notes": ["The formation energy is relative to hcp Y (ferromagnetic in r²SCAN, unlike the real metal; the moments lower that metal by about 40 meV per Y atom), hcp Sc (ferromagnetic in r²SCAN, unlike the real metal; the moments lower that metal by about 40 meV per Sc atom), fcc Pt and hcp Zn.", "No lower state came from starting with parallel or opposed spins."]}, "run_times": {"relaxation_and_ground_state": ["The learned potential PET-MAD, first guess at the structure, which DFT may not use (4 atoms): 11 s on 4 vCPUs (Intel Xeon).", "r²SCAN single point, 8 runs: from 5 s (4 atoms, 432 k-points, light settings) to 24 s (8 atoms, 256 k-points, spin-polarised, light settings) on 4 vCPUs (Intel Xeon), summing to 91 s.", "r²SCAN relaxation, 2 runs (4 atoms, 4 steps): 19 s (8×8×8 k-mesh) and 20 s (14×14×14 k-mesh) on 4 vCPUs (Intel Xeon).", "r²SCAN single point with band energies (4 atoms, 8×8×8 k-mesh, bands at 108 k-points): 16 s on 4 vCPUs (Intel Xeon).", "r²SCAN single point with density of states (4 atoms, 12×12×12 k-mesh): 14 s on 4 vCPUs (Intel Xeon).", "r²SCAN+SOC single point with density of states (4 atoms, 12×12×12 k-mesh): 15 s on 16 vCPUs (Intel Xeon).", "Together these used 15 vCPU-minutes."]}}